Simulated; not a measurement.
{"formula": "GaTa(PO4)2(SO4)", "space_group": "Cc", "property": "orbital make-up of the electronic states", "method": {"name": "r²SCAN, with Löwdin's projections of the states", "program": "our DFT code", "known_error": "In our tests on 61 crystals, our DFT code and VASP agreed within 0.05 eV on a centre and 1 point on a share nine times in ten, but another choice of orbitals often changes a share by 10 to 60% of itself, and typically moves a centre by 0.1 eV, or by 0.3 for an early metal's d and 0.7 for a metal's p."}, "notes": ["Our DFT code projects the states on free atoms' orbitals, made orthogonal by Löwdin's method, and our own script averages over energy, so counts and shares are approximate.", "A shell's centre is the mean energy of the middle 80% of its filled states, over all its element's atoms, and its marks are the means around their 10% and 90% points. Its count includes its share of the bonds, so a formally empty shell has one too.", "What a shell has below the lowest energy that is counted, as in the 2s bands of N, O and F, is left out, so its count can be short.", "Energies are from the valence-band top, and states are counted down to −12 eV, or −17 for Ga 4s. A shell may have gaps between its marks, so its centre is a mean and needn't be a level. Weight in a distant band can pull a mark far out, and the centre too.", "The shares of the highest filled and the lowest empty state are means over any states that are degenerate with them. Those within 0.3 eV can differ, since a flatter band nearby can outweigh that state.", "The rest of the states lies in shells that aren't named, such as most elements' outer s, or in no orbital, as between the atoms. Most metals' empty p shells aren't projected on, so their neighbours' counts and shares take in part of that weight.", "These states are calculated without spin–orbit coupling, which would split Ta 5d.", "The remaining notes are on the crystal's structure and ground state.", "In a wide-gap oxide of Ti, V, Nb, Ta, Mo or W, the gap in r²SCAN is typically 0 to 15% below the measured edge of absorption, by our tests."], "values": {"filled_shells": {"Ga 4s": {"electrons_per_atom": 0.5, "centre_eV": -8.33, "lower_mark_eV": -10.3, "upper_mark_eV": -4.6}, "Ga 4p": {"electrons_per_atom": 0.8, "centre_eV": -5.98, "lower_mark_eV": -8.9, "upper_mark_eV": -2.5}, "Ta 5d": {"electrons_per_atom": 2.4, "centre_eV": -5.02, "lower_mark_eV": -9.0, "upper_mark_eV": -1.9}, "P 3p": {"electrons_per_atom": 1.0, "centre_eV": -5.16, "lower_mark_eV": -7.4, "upper_mark_eV": -2.0}, "S 3p": {"electrons_per_atom": 1.2, "centre_eV": -6.95, "lower_mark_eV": -8.5, "upper_mark_eV": -3.6}, "O 2p": {"electrons_per_atom": 4.9, "centre_eV": -3.15, "lower_mark_eV": -7.4, "upper_mark_eV": -0.6}}, "shares_within_0.3_eV_of_the_valence_band_top_percent": {"O 2p": 97, "the rest": 2}, "shares_within_0.3_eV_of_the_conduction_band_bottom_percent": {"Ta 5d": 70, "O 2p": 20, "P 3p": 3, "S 3p": 1, "the rest": 6}, "shares_of_the_highest_filled_state_percent": {"O 2p": 97, "Ta 5d": 1, "the rest": 2}, "shares_of_the_lowest_empty_state_percent": {"Ta 5d": 69, "O 2p": 18, "P 3p": 4, "S 3p": 1, "the rest": 7}}, "structure": {"cell": {"a": 14.775, "b": 8.542, "c": 8.824, "beta": 124.33}, "sites": [["Ga", "4a", -0.0072, 0.2483, -0.0009], ["Ta", "4a", 0.215, 0.2583, 0.6424], ["P", "4a", 0.0943, 0.4707, 0.8118], ["P", "4a", 0.4628, 0.408, 0.8044], ["S", "4a", 0.2521, 0.1069, 0.3246], ["O", "4a", 0.0398, 0.3662, 0.8717], ["O", "4a", 0.0169, 0.4281, 0.1505], ["O", "4a", 0.0699, 0.1697, 0.4669], ["O", "4a", 0.1487, 0.1712, 0.1773], ["O", "4a", 0.1832, 0.4263, 0.4755], ["O", "4a", 0.1653, 0.369, 0.7677], ["O", "4a", 0.2683, 0.1278, 0.5055], ["O", "4a", 0.2526, 0.0671, 0.8027], ["O", "4a", 0.3408, 0.1749, 0.3207], ["O", "4a", 0.3662, 0.3262, 0.8005], ["O", "4a", 0.4633, 0.4199, 0.3367], ["O", "4a", 0.448, 0.3764, 0.6239]], "relaxed_in": "r²SCAN", "starting_structure": "a calculated one from the Materials Project"}, "ground_state": {"method": "r²SCAN", "program": "our DFT code", "energy_above_hull_meV_per_atom": 10, "magnetic_order": "none"}, "run_times": {"this_property": ["Our DFT code, r²SCAN single point with density of states (34 atoms, 4×4×4 k-mesh, 9×9×9 k-mesh for the density of states): 3.4 min on 16 vCPUs (AMD EPYC)."]}}